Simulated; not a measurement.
{"formula": "BaGd2ZnO5", "space_group": "Pnma", "property": "phonon spectrum", "method": {"name": "harmonic phonons by finite displacements in r²SCAN", "program": "The DFT code for the forces and phonopy 4.13 for the interpolation, with our own scripts for the force constants and sums", "known_error": "In our tests of r²SCAN on magnetic insulators, mostly with a U, the highest optical frequency at Γ, without any longitudinal shift, was typically 1% from the measured one and at worst 35% (17 crystals), and the entropy, which lacks the spins' part, up to 22% too low (4)."}, "notes": ["The force constants are from frozen waves at 8 distinct wavevectors, on a superlattice that is at least 11 Å across.", "The LO–TO splitting is from Born charges and ε∞ found by perturbation theory with PBEsol, on the crystal as relaxed in PBEsol, so the longitudinal modes and the highest frequency are less sure than the rest.", "The sums over the modes are given whether or not the crystal survives to each temperature, and leave out anharmonicity, thermal expansion and the spins' part.", "An instability between the calculated wavevectors could be missed, as could a weak one to a uniform strain.", "The Debye temperature is that of a Debye spectrum with the same mean frequency, and can lie far from the usual one, which rests on the sound waves.", "The dispersion's lines are in the reciprocal axes of the conventional cell, and run from Γ up to the wave that doubles the primitive cell. A point with * is interpolated, which is least sure for the lowest branches, and can make a real mode imaginary. At ζ = 0 the longitudinal modes have their shift for that direction. Only the lowest and the highest modes are listed, and … stands for the rest.", "Wavevectors q are in the reciprocal axes of the conventional cell.", "The remaining notes are on the crystal's structure and ground state.", "The gap in r²SCAN is typically 20 to 30% too narrow, by our tests.", "r²SCAN can choose the wrong magnetic order, or give one to a crystal that really has none."], "caution": "The crystal's structure or ground state is in some doubt; see the notes after the results.", "structure": {"cell": {"a": 12.468, "b": 5.768, "c": 7.15}, "sites": [["Ba", "4c", 0.0998, 0.25, 0.0764], ["Gd", "4c", 0.2075, 0.25, 0.6189], ["Gd", "4c", 0.4254, 0.25, 0.8987], ["Zn", "4c", 0.3498, 0.25, 0.3087], ["O", "4c", 0.4006, 0.25, 0.5699], ["O", "8d", 0.0654, 0.5049, 0.668], ["O", "8d", 0.2248, 0.0035, 0.3551]], "relaxed_in": "r²SCAN", "starting_structure": "a measured one from the Crystallography Open Database"}, "values": {"has_imaginary_modes": false, "highest_frequency_cm-1": 599, "optical_frequencies_at_gamma_cm-1": [51, 52, 57, 68, 71, 79, 84, 86, 88, 88, 89, 93, 94, 98, 100, 102, 104, 104, 107, 110, 113, 119, 121, 132, 132, 133, 134, 136, 139, 141, 150, 151, 152, 154, 157, 168, 170, 174, 174, 176, 181, 185, 187, 188, 190, 192, 206, 217, 232, 236, 242, 247, 248, 252, 255, 256, 257, 258, 261, 265, 275, 277, 278, 284, 286, 295, 301, 307, 319, 320, 329, 330, 330, 331, 338, 338, 361, 368, 373, 377, 378, 380, 398, 408, 411, 417, 435, 436, 440, 443, 450, 455, 460, 486, 488, 500, 520, 533, 552, 563, 565, 573, 574, 587, 589], "frequencies_at_zone_boundary_cm-1": {"q = (1/2, 0, 0)": [27, 27, 40, 40, 67, 67, 73, 73, 75, 75, 82, 82, 88, 88, 94, 94, 97, 97, 98, 98, 101, 101, 115, 115, 117, 117, 124, 124, 134, 134, 139, 139, 149, 149, 152, 152, 164, 164, 173, 173, 174, 174, 177, 177, 185, 185, 191, 191, 203, 203, 231, 231, 232, 232, 246, 246, 248, 248, 257, 257, 263, 263, 276, 276, 286, 286, 290, 290, 291, 291, 315, 315, 321, 321, 338, 338, 359, 359, 361, 361, 364, 364, 375, 375, 406, 406, 414, 414, 436, 436, 441, 441, 450, 450, 474, 474, 494, 494, 522, 522, 548, 548, 559, 559, 582, 582, 585, 585], "q = (0, 0, 1/2)": [52, 52, 63, 63, 66, 66, 75, 75, 81, 81, 83, 83, 84, 84, 92, 92, 95, 95, 102, 102, 110, 110, 113, 113, 117, 117, 128, 128, 131, 131, 136, 136, 145, 145, 153, 153, 160, 160, 167, 167, 174, 174, 178, 178, 187, 187, 187, 187, 216, 216, 230, 230, 233, 233, 235, 235, 247, 247, 250, 250, 268, 268, 276, 276, 282, 282, 291, 291, 293, 293, 319, 319, 319, 319, 343, 343, 344, 344, 353, 353, 365, 365, 367, 367, 411, 411, 416, 416, 435, 435, 450, 450, 451, 451, 464, 464, 479, 479, 529, 529, 542, 542, 569, 569, 577, 577, 599, 599], "q = (1/2, 0, 1/2)": [53, 53, 63, 63, 66, 66, 69, 69, 76, 76, 87, 87, 88, 88, 91, 91, 94, 94, 110, 110, 113, 113, 114, 114, 121, 121, 125, 125, 133, 133, 136, 136, 141, 141, 144, 144, 164, 164, 164, 164, 176, 176, 179, 179, 187, 187, 189, 189, 213, 213, 232, 232, 233, 233, 233, 233, 247, 247, 253, 253, 257, 257, 274, 274, 288, 288, 290, 290, 301, 301, 317, 317, 324, 324, 334, 334, 344, 344, 350, 350, 364, 364, 370, 370, 413, 413, 420, 420, 432, 432, 449, 449, 454, 454, 461, 461, 481, 481, 526, 526, 546, 546, 566, 566, 578, 578, 599, 599], "q = (0, 1/2, 0)": [59, 59, 65, 65, 70, 70, 74, 74, 75, 75, 80, 80, 90, 90, 95, 95, 112, 112, 115, 115, 118, 118, 120, 120, 121, 121, 139, 139, 146, 146, 147, 147, 152, 152, 166, 166, 169, 169, 172, 172, 177, 177, 185, 185, 207, 207, 210, 210, 232, 232, 234, 234, 237, 237, 246, 246, 259, 259, 269, 269, 277, 277, 282, 282, 294, 294, 308, 308, 316, 316, 331, 331, 334, 334, 359, 359, 364, 364, 383, 383, 394, 394, 398, 398, 405, 405, 406, 406, 412, 412, 423, 423, 461, 461, 475, 475, 500, 500, 513, 513, 536, 536, 558, 558, 561, 561, 569, 569], "q = (1/2, 1/2, 0)": [64, 64, 64, 64, 73, 73, 73, 73, 80, 80, 80, 80, 88, 88, 88, 88, 111, 111, 111, 111, 118, 118, 118, 118, 130, 130, 130, 130, 146, 146, 146, 146, 164, 164, 164, 164, 169, 169, 169, 169, 181, 181, 181, 181, 207, 207, 207, 207, 232, 232, 232, 232, 240, 240, 240, 240, 268, 268, 268, 268, 283, 283, 283, 283, 297, 297, 297, 297, 327, 327, 327, 327, 353, 353, 353, 353, 367, 367, 367, 367, 390, 390, 390, 390, 406, 406, 406, 406, 420, 420, 420, 420, 469, 469, 469, 469, 506, 506, 506, 506, 552, 552, 552, 552, 562, 562, 562, 562], "q = (0, 1/2, 1/2)": [67, 67, 68, 68, 75, 75, 78, 78, 84, 84, 88, 88, 93, 93, 97, 97, 100, 100, 105, 105, 112, 112, 116, 116, 130, 130, 136, 136, 152, 152, 153, 153, 157, 157, 160, 160, 169, 169, 174, 174, 180, 180, 185, 185, 209, 209, 213, 213, 226, 226, 227, 227, 228, 228, 238, 238, 266, 266, 266, 266, 269, 269, 291, 291, 292, 292, 310, 310, 328, 328, 332, 332, 352, 352, 356, 356, 364, 364, 372, 372, 378, 378, 402, 402, 407, 407, 410, 410, 414, 414, 422, 422, 454, 454, 458, 458, 503, 503, 510, 510, 526, 526, 540, 540, 582, 582, 583, 583], "q = (1/2, 1/2, 1/2)": [67, 67, 67, 67, 76, 76, 76, 76, 87, 87, 87, 87, 91, 91, 91, 91, 107, 107, 107, 107, 115, 115, 115, 115, 129, 129, 129, 129, 154, 154, 154, 154, 159, 159, 159, 159, 172, 172, 172, 172, 180, 180, 180, 180, 212, 212, 212, 212, 227, 227, 227, 227, 231, 231, 231, 231, 261, 261, 261, 261, 288, 288, 288, 288, 305, 305, 305, 305, 329, 329, 329, 329, 351, 351, 351, 351, 367, 367, 367, 367, 390, 390, 390, 390, 408, 408, 408, 408, 415, 415, 415, 415, 457, 457, 457, 457, 508, 508, 508, 508, 533, 533, 533, 533, 582, 582, 582, 582]}, "dispersion_cm-1": {"(ζ, 0, 0)": {"ζ = 0": [0, 0, 0, 51, 52, 57, 69, 71, 79, 86, 87, 88, 88, 89, 93, 94, 98, "…", 565, 573, 574, 589, 589], "ζ = 1/4*": [14, 21, 36, 39, 53, 64, 69, 70, 79, 82, 85, 87, 89, 93, 93, "…", 562, 577, 579, 587, 588], "ζ = 1/2": [27, 27, 40, 40, 67, 67, 73, 73, 75, 75, 82, 82, 88, 88, 94, 94, 97, 97, 98, 98, 101, 101, 115, 115, 117, 117, 124, 124, 134, 134, "…", 522, 522, 548, 548, 559, 559, 582, 582, 585, 585]}, "(0, ζ, 0)": {"ζ = 0": [0, 0, 0, 51, 52, 57, 68, 71, 79, 84, 88, 88, 89, 93, 94, 96, 98, "…", 565, 573, 574, 587, 589], "ζ = 1/4*": [31, 37, 59, 67, 67, 72, 75, 77, 80, 83, 83, 88, 89, 95, 97, 98, 100, "…", 559, 564, 565, 580, 584], "ζ = 1/2": [59, 59, 65, 65, 70, 70, 74, 74, 75, 75, 80, 80, 91, 91, 95, 95, 112, 112, 115, 115, 118, 118, 120, 120, 121, 121, 139, 139, 146, 146, "…", 513, 513, 536, 536, 558, 558, 561, 561, 569, 569]}, "(0, 0, ζ)": {"ζ = 0": [0, 0, 0, 51, 52, 57, 68, 71, 79, 84, 86, 88, 89, 90, 94, 98, 100, "…", 573, 573, 583, 587, 589], "ζ = 1/4*": [30, 36, 56, 58, 59, 65, 70, 71, 73, 80, 82, 86, 89, 90, 92, "…", 570, 574, 580, 592, 596], "ζ = 1/2": [52, 52, 63, 63, 66, 66, 75, 75, 81, 81, 83, 83, 84, 84, 92, 92, 95, 95, 102, 102, 110, 110, 113, 113, 117, 117, 128, 128, 131, 131, "…", 529, 529, 542, 542, 569, 569, 577, 577, 599, 599]}}, "density_of_states": {"bin_width_cm-1": 40, "percent_of_modes": [0, 8, 13, 11, 10, 7, 7, 7, 7, 5, 7, 4, 3, 4, 4]}, "mean_frequency_cm-1": 263, "mean_frequency_by_element_cm-1": {"Ba": 93, "Gd": 145, "Zn": 193, "O": 359}, "debye_temperature_of_the_mean_frequency_K": 505, "widest_gap_cm-1": 0, "zero_point_energy_meV_per_atom": 49.0, "vibrational_free_energy_meV_per_atom": {"50 K": 49, "100 K": 46, "200 K": 33, "298 K": 10, "600 K": -98, "1000 K": -298}, "vibrational_entropy_J_per_K_mol_atoms": {"50 K": 2.3, "100 K": 7.6, "200 K": 17.8, "298 K": 25.8, "600 K": 41.7, "1000 K": 54.1}, "isochoric_heat_capacity_J_per_K_mol_atoms": {"50 K": 4.8, "100 K": 11.0, "200 K": 18.2, "298 K": 21.3, "600 K": 23.9, "1000 K": 24.6}, "isochoric_specific_heat_at_298_K_J_per_g_K": 0.321, "mean_on_site_force_constant_N_per_m": {"Ba": 86, "Gd": 236, "Zn": 170, "O": 137}, "rms_displacement_along_one_axis_at_298_K_Å": {"Ba": 0.092, "Gd": 0.064, "Zn": 0.075, "O": 0.089}, "rms_displacement_along_one_axis_at_0_K_Å": {"Ba": 0.039, "Gd": 0.03, "Zn": 0.04, "O": 0.06}, "rms_displacement_by_axis_at_298_K_Å": {"Ba": {"a": 0.09, "b": 0.088, "c": 0.098}, "Gd": {"a": 0.062, "b": 0.065, "c": 0.065}, "Zn": {"a": 0.079, "b": 0.078, "c": 0.067}, "O": {"a": 0.087, "b": 0.091, "c": 0.09}}}, "ground_state": {"method": "r²SCAN", "program": "dft", "energy_above_hull_meV_per_atom": 0, "magnetic_order": "antiferromagnetic", "kind_of_order_is_decided_in_this_method": false}, "notes_on_the_results": {"notes": ["The optical frequencies at Γ are without the shift of the longitudinal modes, which takes none above the highest.", "The zone's boundary is listed only where a wave doubles the cell. The softest mode there has 54% of its kinetic energy on Gd, 21% on Ba, 15% on O and 10% on Zn, and moves the atoms mostly along b. O moves furthest.", "The spectrum has no gap wider than 6 cm⁻¹.", "The forces are those of its calculated antiferromagnetic order at 0 K.", "The remaining notes are on the crystal's structure and ground state.", "The magnetic order is undecided, since the lowest states are too close to rank with confidence."]}, "run_times": {"this_property": ["r²SCAN single point, 139 runs (spin-polarised): from 28 s (36 atoms, 32 k-points) to 3.6 min (72 atoms, 16 k-points) on 16 vCPUs, summing to 4.0 h.", "PBEsol single point (36 atoms, 16 k-points, spin-polarised): 37 s on 4 vCPUs (AMD EPYC).", "PBEsol single point (36 atoms, 80 k-points, spin-polarised): 45 s on 16 vCPUs (AMD EPYC).", "PBEsol relaxation (36 atoms, 16 k-points, spin-polarised, 6 steps): 27 s on 16 vCPUs (AMD EPYC).", "PBEsol single point with band energies, 4 runs (36 atoms, 80 k-points, spin-polarised): from 44 s (bands at 15 k-points) to 3.9 min (bands at 58 k-points) on 16 vCPUs, summing to 7.1 min.", "PBEsol DFPT permittivity and Born charges with their ground state (36 atoms, 36 k-points, further k-points of its own for the field's response, spin-polarised): 2.6 min on 16 vCPUs (AMD EPYC).", "phonopy, phonon spectrum and thermal properties from given force constants (36 atoms): 7 s on 4 vCPUs (AMD EPYC).", "phonopy, phonon density of states from given force constants (36 atoms): 4 s on 4 vCPUs (AMD EPYC).", "phonopy, phonon dispersion from given force constants (36 atoms): 2 s on 4 vCPUs (AMD EPYC).", "Together these used 66 vCPU-hours."]}}